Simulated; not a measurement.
{"formula": "Ba2Hg", "space_group": "I4/mmm", "property": "one free layer's structure and bands, and the energy to peel it off the crystal", "method": {"name": "r²SCAN+rVV10", "program": "dft", "known_error": "In our tests its exfoliation energies lay within the wide scatter of measurements for three crystals and 35% under the one measurement for a fourth, and of gapless layers only graphene has been compared, whose work function it put 0.3 eV too low."}, "notes": ["Those differ slightly, which adds to the error of any difference between the runs, and can by itself fail a check.", "The layer's values leave out spin–orbit coupling.", "The layer was relaxed with about 14 Å of vacuum between its images, keeping its symmetry, and wasn't tested for distortions or unstable vibrations. Its cell is converged to about 0.3% by its stress, with any steps made between relaxations in fixed cells.", "The space group and the ground state are the bulk crystal's, as are the sizes of the errors in the later notes, though their warnings about the method hold for the layer too."], "caution": "Some of these results are doubtful; see the notes after them.", "structure": {"free_layer": {"layer_group_in_its_standard_setting": "p4/mmm", "cell": {"a": 4.122, "b": 4.122, "gamma": 90.0}, "columns": ["element", "x", "y", "height_Å"], "atoms": [["Ba", 0.0, 0.0, -1.939], ["Ba", 0.0, 0.0, 1.939], ["Hg", 0.5, 0.5, 0.0]], "relaxed_in": "r²SCAN+rVV10"}, "bulk_crystal": {"cell": {"a": 4.181, "c": 15.185}, "sites": [["Ba", "4e", 0, 0, 0.3725], ["Hg", "2a", 0, 0, 0]], "relaxed_in": "r²SCAN+rVV10", "starting_structure": "a measured one from the Crystallography Open Database"}}, "values": {"exfoliation_energy_meV_per_Å2": 40.8, "exfoliation_energy_meV_per_atom": 238, "layer_band_gap_eV": 0.0, "layer_states_at_fermi_level_per_eV_per_atom": 0.72, "layer_work_function_eV": 2.96, "layer_magnetic_order": "none", "layer_thickness_between_outermost_nuclei_Å": 3.88, "layer_strain_when_freed_percent": -1.4, "layer_spacing_in_the_crystal_Å": 7.59, "shortest_contact_between_layers_Å": 4.75}, "ground_state": {"method": "r²SCAN+rVV10", "program": "dft", "energy_above_hull_meV_per_atom": 0, "magnetic_order": "none"}, "notes_on_the_results": {"notes": ["The shortest contact between the crystal's layers is Ba–Ba, which may be partly a chemical bond, unlike those in the van der Waals crystals of our tests.", "The remaining notes are on the crystal's structure and ground state.", "An estimate puts this formula's other structure higher. It rests on a stored DFT result in the DFT code's r²SCAN, shifted by a fit to the scale of the DFT code's r²SCAN+rVV10. Only the shift depends on a structure that a learned potential relaxed."]}, "run_times": {"this_property": ["r²SCAN+rVV10 single point (3 atoms, 1,521 k-points): 27 s on 4 vCPUs (AMD EPYC).", "r²SCAN+rVV10 single point (3 atoms, 1,521 k-points): 16 s on 16 vCPUs (AMD EPYC).", "r²SCAN+rVV10 single point, 4 runs (3 atoms, cell with vacuum): from 9 s (196 k-points) to 37 s (169 k-points, spin-polarised) on 4 vCPUs (AMD EPYC), summing to 92 s.", "r²SCAN+rVV10 relaxation in a fixed cell, 3 runs (3 atoms, 169 k-points, cell with vacuum, 3 steps): 26 to 37 s each on 4 vCPUs (AMD EPYC), summing to 94 s.", "r²SCAN+rVV10 single point with band energies (3 atoms, 196 k-points, bands at 100 k-points, cell with vacuum): 15 s on 4 vCPUs (AMD EPYC).", "Together these used 19 vCPU-minutes."]}}